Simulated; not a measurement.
{"material": "amorphous B₄₉H₂₈C₂₃ at 1.775 g/cm³", "family": "covalent amorphous films", "design": {"base": "B", "second": "C", "second_percent": 23, "third": "H", "third_percent": 28, "fourth": null, "fourth_percent": 0, "packing": 77}, "nominal_atomic_percent": {"B": 49.0, "C": 23.0, "H": 28.0}, "method": "One cell of this glass, which learned potentials quenched from the melt and DFT then relaxed. One cell's values scatter about the glass's. Springs hindered gas molecules from forming while it was hot, and where there is Si they also hinder any O from bonding to C or H. The density is an input. So fast a quench leaves far more dangling bonds than a real film has, and the composition may really crystallise or unmix. VASP then calculated the cells in r²SCAN+rVV10 at one k-point, without spin. A cell counts as relaxed if no force is over 0.15 eV/Å. A learned potential proposes how the ions follow a strain or a field, and directions in which it slides are pinned. That can leave one cell's modulus a fifth too high. The moduli are Voigt's averages, an upper bound. Neighbours are counted within 0.4 Å of the sum of their covalent radii but not across four-membered rings, and their means are over the atoms other than hydrogen. The mean bond length averages each kind of bond's median, and leaves out bonds to hydrogen. The formation energy is from the elements' crystals and molecules, whose runs had their own cutoff and k-meshes, with no correction. The electrons' responses are plain r²SCAN's. The spectrum is of independent electrons on a finer mesh, with the empty bands raised by HSE06's shift. The index is at 633 nm, from ε∞ in a finite field, with that spectrum's dispersion. A defect's absorption can pull a cell's index below √ε∞.", "check_against_measurements": {"summary": "Against measurements on deposited films, at their measured densities, this method's mean error, and its root-mean-square error in a change, were: Young's modulus 15% high and 31% (9 cases, and 4 with no value); index 31% high and 76% (10 cases, and 7 with no value); dielectric constant κ 4% low and 23% (13 cases, and 1 with no value). Over amorphous materials of all sorts, they were 1% high and 2% for 50 bond lengths, and 1% high and 13% for 53 coordination numbers. The index did no better than predicting no change. No formation energy or thermal conductivity was compared.", "properties": {"Young's modulus": {"bar": "missed, with an error in a change of 31%, against a bar of 22% and 143% for predicting no change", "least_change_taken_as_resolved": "37%"}, "dielectric constant κ": {"bar": "missed, with an error in a change of 23%, against a bar of 15% and 40% for predicting no change", "least_change_taken_as_resolved": "27%"}, "mean bond length": {"bar": "missed, with an error in a change of 2.7% among films, against a bar of 2% and 22% for predicting no change", "least_change_taken_as_resolved": "4%"}, "mean coordination number": {"bar": "missed, with an error in a change of 13% (15% among films), against a bar of 10% and 69% for predicting no change", "least_change_taken_as_resolved": "17%"}}, "failed": {"refractive index": "an error in a change of 76%, against a bar of 3.5% and 18% for predicting no change"}}, "atoms_in_the_cell": {"B": 60, "C": 28, "H": 34}, "density_g_per_cm3": 1.775, "youngs_modulus_gpa": 133.984, "mean_coordination": 4.761, "mean_bond_length_angstrom": 1.686, "formation_energy_ev_per_atom": 0.176, "pressure_gpa": 2.682, "bulk_modulus_gpa": 97.394, "shear_modulus_gpa": 52.72, "failures": [], "structure_from_the_learned_potential": {"cubic_cell_side_angstrom": 9.842, "positions_angstrom": {"B": [[2.598, 2.433, 3.998], [7.806, 0.559, 7.243], [4.0, 7.136, 5.236], [3.834, 8.628, 6.358], [0.628, 2.197, 6.514], [2.285, 0.633, 4.384], [6.083, 1.009, 6.139], [3.273, 4.104, 8.725], [4.396, 2.427, 7.351], [2.162, 6.574, 6.684], [6.352, 2.518, 9.625], [1.247, 9.644, 1.617], [0.46, 9.308, 6.178], [3.821, 7.046, 7.057], [8.468, 4.874, 3.621], [0.357, 6.164, 1.72], [3.201, 3.297, 1.31], [2.362, 9.672, 7.217], [4.288, 0.73, 8.308], [7.764, 2.131, 8.556], [2.5, 7.998, 7.611], [9.648, 8.894, 2.562], [8.844, 1.56, 6.069], [7.875, 2.977, 5.536], [3.454, 6.992, 8.734], [8.191, 6.607, 6.519], [9.668, 2.805, 5.101], [0.731, 2.758, 3.489], [9.415, 7.045, 3.028], [1.312, 1.989, 4.995], [8.756, 8.416, 5.474], [3.486, 4.362, 5.951], [9.005, 7.424, 1.365], [0.732, 7.932, 3.954], [2.629, 8.633, 1.996], [5.207, 9.564, 7.172], [1.65, 9.272, 3.292], [1.153, 6.406, 3.219], [4.767, 2.306, 9.078], [0.559, 6.571, 6.234], [2.277, 2.143, 2.374], [7.301, 1.157, 0.165], [6.184, 3.048, 7.949], [0.017, 8.823, 0.625], [2.897, 5.663, 1.026], [6.765, 9.438, 9.433], [2.285, 7.653, 3.323], [7.049, 6.531, 2.692], [5.869, 8.971, 5.706], [1.6, 0.745, 6.045], [3.324, 0.377, 5.778], [2.008, 6.93, 1.634], [5.513, 0.874, 0.04], [0.536, 2.159, 1.845], [9.016, 4.343, 5.464], [0.536, 7.192, 0.364], [4.484, 8.2, 9.445], [1.771, 8.353, 0.521], [2.724, 4.403, 3.47], [2.457, 1.459, 9.713]], "C": [[0.059, 4.212, 4.073], [1.659, 1.294, 1.216], [1.346, 5.068, 4.01], [0.401, 7.936, 5.493], [7.229, 2.065, 6.843], [9.419, 9.666, 9.146], [5.57, 6.415, 3.203], [3.364, 4.598, 2.027], [8.028, 0.337, 8.793], [3.426, 5.935, 6.065], [2.967, 5.569, 9.314], [6.096, 0.352, 4.722], [3.34, 2.837, 9.721], [7.573, 6.702, 1.225], [4.529, 1.151, 6.565], [7.758, 7.219, 5.102], [6.37, 7.607, 5.23], [8.773, 9.832, 6.128], [9.271, 5.505, 6.513], [8.15, 6.458, 3.803], [6.376, 4.609, 7.813], [2.825, 0.268, 8.689], [3.524, 3.645, 7.279], [5.36, 9.319, 8.762], [3.542, 3.634, 4.54], [7.665, 3.933, 2.637], [5.359, 7.04, 4.52], [2.796, 8.552, 9.177]], "H": [[4.581, 3.404, 4.27], [6.385, 3.33, 0.636], [4.811, 6.772, 2.507], [6.998, 0.264, 4.128], [4.936, 0.666, 1.065], [0.441, 6.667, 9.143], [6.229, 4.975, 6.794], [1.871, 5.555, 9.099], [6.972, 8.738, 0.49], [3.753, 8.991, 1.856], [7.374, 4.892, 8.138], [6.59, 4.078, 2.581], [7.834, 2.887, 2.871], [5.369, 5.346, 3.332], [8.728, 2.809, 8.652], [0.185, 5.011, 1.451], [7.872, 1.173, 1.195], [9.707, 8.97, 8.343], [8.792, 9.617, 2.98], [7.799, 7.163, 7.497], [7.807, 5.704, 0.842], [0.873, 2.808, 7.502], [4.913, 7.669, 0.582], [1.619, 5.273, 5.044], [5.241, 0.619, 4.101], [0.265, 0.665, 9.034], [3.194, 7.48, 4.119], [4.462, 4.653, 2.051], [8.053, 4.053, 1.628], [5.672, 5.143, 8.453], [7.047, 2.903, 4.699], [9.429, 2.492, 1.236], [9.431, 5.056, 7.494], [6.827, 7.074, 0.539]]}}, "structure_relaxed_by_dft": {"cubic_cell_side_angstrom": 9.842, "positions_angstrom": {"B": [[2.533, 2.511, 4.035], [7.916, 0.575, 7.317], [3.97, 7.167, 5.278], [3.827, 8.632, 6.323], [0.564, 2.255, 6.509], [2.237, 0.673, 4.356], [6.024, 1.027, 6.079], [3.31, 4.132, 8.669], [4.274, 2.318, 7.318], [2.187, 6.573, 6.785], [6.325, 2.473, 9.601], [1.245, 9.649, 1.618], [0.486, 9.242, 6.285], [3.837, 7.1, 7.102], [8.474, 4.856, 3.554], [0.321, 6.195, 1.692], [3.406, 3.48, 1.112], [2.228, 9.705, 7.214], [4.269, 0.742, 8.228], [7.832, 2.065, 8.65], [2.457, 8.062, 7.62], [9.63, 8.914, 2.544], [8.866, 1.515, 6.065], [7.874, 2.932, 5.539], [3.366, 7.009, 8.743], [8.239, 6.596, 6.48], [9.592, 2.752, 5.066], [0.645, 2.754, 3.533], [9.38, 7.082, 2.993], [1.246, 2.009, 4.978], [8.745, 8.365, 5.462], [3.526, 4.378, 5.952], [8.971, 7.441, 1.33], [0.693, 7.953, 3.94], [2.628, 8.621, 1.977], [5.157, 9.509, 7.127], [1.627, 9.276, 3.27], [1.124, 6.432, 3.196], [4.768, 2.244, 9.023], [0.607, 6.56, 6.213], [2.075, 1.813, 2.656], [7.311, 1.125, 0.255], [6.428, 3.021, 7.915], [0.014, 8.845, 0.642], [2.825, 5.683, 0.993], [6.766, 9.447, 9.45], [2.276, 7.663, 3.319], [6.989, 6.569, 2.664], [5.986, 8.94, 5.761], [1.606, 0.816, 6.018], [3.313, 0.309, 5.687], [1.996, 6.935, 1.637], [5.557, 0.862, 0.092], [0.525, 2.199, 1.855], [9.077, 4.291, 5.532], [0.507, 7.206, 0.331], [4.486, 8.217, 9.371], [1.747, 8.37, 0.518], [2.681, 4.419, 3.49], [2.465, 1.481, 9.76]], "C": [[0.046, 4.239, 4.077], [1.658, 1.34, 1.245], [1.321, 5.103, 4.019], [0.41, 7.92, 5.506], [7.258, 2.004, 6.864], [9.455, 9.695, 9.192], [5.526, 6.468, 3.213], [3.302, 4.575, 2.033], [8.077, 0.383, 8.858], [3.391, 5.947, 6.089], [2.915, 5.559, 9.277], [6.237, 0.321, 4.726], [3.402, 2.818, 9.681], [7.523, 6.704, 1.193], [4.485, 1.105, 6.474], [7.771, 7.182, 5.062], [6.394, 7.563, 5.266], [8.826, 9.758, 6.207], [9.328, 5.488, 6.526], [8.12, 6.43, 3.733], [6.501, 4.586, 7.793], [2.802, 0.324, 8.676], [3.631, 3.644, 7.27], [5.377, 9.35, 8.752], [3.54, 3.681, 4.533], [7.632, 3.851, 2.683], [5.327, 7.043, 4.578], [2.77, 8.564, 9.161]], "H": [[4.557, 3.406, 4.208], [6.308, 3.303, 0.607], [4.729, 6.836, 2.557], [7.198, 0.282, 4.222], [4.956, 0.701, 1.106], [0.402, 6.735, 9.077], [6.384, 4.954, 6.767], [1.812, 5.541, 9.101], [6.994, 8.696, 0.466], [3.754, 8.999, 1.822], [7.472, 4.918, 8.172], [6.547, 3.977, 2.709], [7.837, 2.807, 2.923], [5.369, 5.381, 3.316], [8.776, 2.779, 8.706], [0.101, 5.044, 1.447], [7.899, 1.216, 1.276], [9.717, 8.995, 8.38], [8.801, 9.68, 2.944], [7.926, 7.197, 7.474], [7.814, 5.687, 0.892], [0.867, 2.932, 7.443], [4.919, 7.491, 0.383], [1.573, 5.345, 5.057], [5.417, 0.43, 4.014], [0.305, 0.687, 9.052], [3.212, 7.438, 4.054], [4.363, 4.876, 2.136], [7.932, 3.969, 1.64], [5.738, 5.077, 8.405], [6.958, 3.001, 4.785], [9.542, 2.784, 1.239], [9.471, 5.073, 7.53], [6.811, 7.003, 0.431]]}}, "run_times": ["melt and quenches on learned NEPs in LAMMPS, and an anneal on PET-MAD-S 1.6, 6 runs (122 to 125 atoms): 5,010 to 6,117 s each on 4 vCPUs (AMD EPYC, Intel Xeon).", "r²SCAN+rVV10 relaxation in VASP, 6 runs (122 to 125 atoms): 322 to 1,045 s each on 16 vCPUs (AMD EPYC, Intel Xeon).", "r²SCAN response to a field in VASP, 3 runs (122 to 125 atoms): 443 to 796 s each on 16 vCPUs (AMD EPYC).", "r²SCAN+rVV10 force constants in VASP, with no result, 2 runs: 301 to 605 s each on 16 vCPUs (AMD EPYC, Intel Xeon).", "r²SCAN+rVV10 elastic constants in VASP, with no result, 2 runs: 299 to 592 s each on 16 vCPUs (AMD EPYC).", "HSE06 levels in VASP, 4 runs (122 to 125 atoms): 62 to 99 s each on 16 vCPUs (AMD EPYC, Intel Xeon).", "r²SCAN optical spectrum in VASP, 4 runs (122 to 125 atoms): 214 to 327 s each on 16 vCPUs (AMD EPYC, Intel Xeon).", "r²SCAN+rVV10 force constants in VASP (122 atoms): 728 s on 16 vCPUs (AMD EPYC).", "r²SCAN+rVV10 elastic constants in VASP, 4 runs (122 to 125 atoms): 736 to 1,736 s each on 16 vCPUs (AMD EPYC, Intel Xeon).", "r²SCAN response to a field in VASP, with no result: 72 s on 16 vCPUs (AMD EPYC)."]}